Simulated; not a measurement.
{"series": "AlH(CH3)2I* + Cu* → Al(CH3)2I* + CuH*, on the clean faces of conductors", "what_changes": "the face", "about": "These values are gathered from the members' own records, and the series may have further members that aren't given here. A pair of members is compared in the methods that have both. The methods disagree on it if two put it in opposite orders, each by more than any stated margin, and it's otherwise too close to tell if one is within that margin. Signs are counted likewise. A percentage is null where the mean size is within the margin. Agreement between methods doesn't show that they're right.", "quantities": [{"quantity": "the reaction's energy, in eV", "methods_and_checks": ["Plane-wave PAW DFT. rev-vdW-DF2 made the structures and vibrations, from starts that learned potentials proposed, and r²SCAN+rVV10, optB88-vdW and RPBE are single points on those structures. optB88-vdW is close kin to rev-vdW-DF2, so their agreement shows little, and RPBE has no dispersion, so it binds large fragments too weakly. A star marks what is adsorbed. Each fragment is alone in its cell on a clean face, where a film that grows is crowded and rough. Energies are electronic, with no zero-point energy unless they say so. Against 9 binding energies of H, O and small molecules on Ru, Rh and Ir, derived from measurements, the mean absolute error was 0.33 eV (29% of the mean size) in rev-vdW-DF2, 0.49 (43%) in r²SCAN+rVV10, 0.33 (29%) in optB88-vdW and 0.29 (25%) in RPBE. In rev-vdW-DF2, all of them were too strong. RPBE's error is mostly that of NH₃ and two alkanes, which it binds too weakly or not at all. In rev-vdW-DF2, 7 differences between them of over 0.2 eV (0.61 on average) were 25% off, and 100% had the right sign. So rev-vdW-DF2 missed our pass mark (0.2 eV and 25%, with differences under 50% off and 85% right in sign). Trends between faces are barely tested. No measured case had a halogen, a precursor or a large ligand, or was on Mo or a compound. In all 26 whole reactions that were checked against tabulated enthalpies (of metal halides, carbonyls and RuO₄), all four methods put the way from the gaseous precursor to the film too far uphill, by a mean 1.6 to 1.9 eV a molecule (47% to 57% of the mean size). Their spread doesn't show this error, and how it's shared among the steps is unknown."], "members": [{"member": "η₂-CuAl(001)", "rev-vdW-DF2": -0.57, "r²SCAN+rVV10": -0.8, "optB88-vdW": -0.44, "RPBE": -0.39}, {"member": "θ-CuAl₂(001)", "note": "Cu* moves distant atoms of the slab by up to 0.63 Å, so its energy may include a change of the face itself.", "rev-vdW-DF2": -0.07, "r²SCAN+rVV10": 0.01, "optB88-vdW": 0.03, "RPBE": -0.05}, {"member": "θ-CuAl₂(101)", "note": "AlH(CH3)2I* is 0.22 eV higher in rev-vdW-DF2 in the lowest pose found with no bond past the usual limit. ", "rev-vdW-DF2": 0.15, "r²SCAN+rVV10": 0.27, "optB88-vdW": 0.17, "RPBE": 0.2}], "agreement": {"margin": 0.05, "all methods but RPBE": {"on_each_member's_sign": {"agree": 2, "disagree": 0, "too_close_to_tell": 1}, "on_each_pair's_order": {"agree": 3, "disagree": 0}}, "all methods": {"on_each_member's_sign": {"agree": 2, "disagree": 0, "too_close_to_tell": 1}, "on_each_pair's_order": {"agree": 3, "disagree": 0}}, "r²SCAN+rVV10 against rev-vdW-DF2": {"on_each_member's_sign": {"agree": 2, "disagree": 0, "too_close_to_tell": 1}, "on_each_pair's_order": {"agree": 3, "disagree": 0}, "mean_difference": -0.01, "mean_absolute_difference_as_percent_of_the_mean_size": 54.4, "mean_absolute_difference_in_changes_between_members_as_percent_of_their_mean_size": 48.6}, "optB88-vdW against rev-vdW-DF2": {"on_each_member's_sign": {"agree": 2, "disagree": 0, "too_close_to_tell": 1}, "on_each_pair's_order": {"agree": 3, "disagree": 0}, "mean_difference": 0.0833, "mean_absolute_difference_as_percent_of_the_mean_size": 31.6, "mean_absolute_difference_in_changes_between_members_as_percent_of_their_mean_size": 15.3}, "RPBE against rev-vdW-DF2": {"on_each_member's_sign": {"agree": 2, "disagree": 0, "too_close_to_tell": 1}, "on_each_pair's_order": {"agree": 3, "disagree": 0}, "mean_difference": 0.0833, "mean_absolute_difference_as_percent_of_the_mean_size": 31.6, "mean_absolute_difference_in_changes_between_members_as_percent_of_their_mean_size": 22.2}}}, {"quantity": "the barrier, as the rise from the reactants to the highest of them, the top and the products, in eV", "methods_and_checks": ["Plane-wave PAW DFT. rev-vdW-DF2 made the structures and vibrations, from starts that learned potentials proposed, and r²SCAN+rVV10, optB88-vdW and RPBE are single points on those structures. optB88-vdW is close kin to rev-vdW-DF2, so their agreement shows little, and RPBE has no dispersion, so it binds large fragments too weakly. A star marks what is adsorbed. Each fragment is alone in its cell on a clean face, where a film that grows is crowded and rough. Energies are electronic, with no zero-point energy unless they say so. Against 15 barriers of small molecules on Ru, Rh, Ir and NiAl, derived from measurements (three are those of functionals that match molecular beams, one of them RPBE), the mean absolute error was 0.41 eV (46% of the mean size) in rev-vdW-DF2, 0.50 (55%) in r²SCAN+rVV10, 0.35 (39%) in optB88-vdW and 0.16 (18%) in RPBE. On average rev-vdW-DF2 put the 7 from the gas 0.56 eV (77%) too low, the 5 splittings on the surface 0.29 eV (31%) too low and the 3 recombinations 0.28 eV (22%) too high. In rev-vdW-DF2, 29 differences between them of over 0.2 eV (0.87 on average) were 58% off, and 86% had the right sign. So rev-vdW-DF2 missed our pass mark (0.2 eV and 25%, with differences under 50% off and 85% right in sign). RPBE met it. Trends between faces are barely tested. No measured case had a halogen, a precursor or a large ligand, or was on Mo or a silicide. In all 26 whole reactions that were checked against tabulated enthalpies (of metal halides, carbonyls and RuO₄), all four methods put the way from the gaseous precursor to the film too far uphill, by a mean 1.6 to 1.9 eV a molecule (47% to 57% of the mean size). Their spread doesn't show this error, and how it's shared among the steps is unknown."], "members": [{"member": "η₂-CuAl(001)", "rev-vdW-DF2": 0.2, "r²SCAN+rVV10": 0.0, "optB88-vdW": 0.35, "RPBE": 0.18}, {"member": "θ-CuAl₂(001)", "note": "On the lowest proposed path DFT couldn't converge this step's saddle, so the barrier is only an estimate, which may be too high or too low. Cu* moves distant atoms of the slab by up to 0.63 Å, so its energy may include a change of the face itself.", "r²SCAN+rVV10": 0.67, "optB88-vdW": 0.98, "RPBE": 1.02}, {"member": "θ-CuAl₂(101)", "note": "The Al–H distance is already 2.08 Å in the minimum before this saddle, as such a bond is stretched in the reactant too. Further bonds part past its top. AlH(CH3)2I* is 0.22 eV higher in rev-vdW-DF2 in the lowest pose found with no bond past the usual limit. ", "rev-vdW-DF2": 0.45, "r²SCAN+rVV10": 0.49, "optB88-vdW": 0.45, "RPBE": 0.49}]}]}